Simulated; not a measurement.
{"formula": "Ta3SeBr4Cl3", "space_group": "P3m1", "property": "orbital make-up of the electronic states", "method": {"name": "r²SCAN+rVV10, with Löwdin's projections of the states", "program": "our DFT code", "known_error": "In our tests on 61 crystals, our DFT code and VASP agreed within 0.05 eV on a centre and 1 point on a share nine times in ten, but another choice of orbitals often changes a share by 10 to 60% of itself, and typically moves a centre by 0.1 eV, or by 0.3 for an early metal's d and 0.7 for a metal's p."}, "notes": ["Our DFT code projects the states on free atoms' orbitals, made orthogonal by Löwdin's method, and our own script averages over energy, so counts and shares are approximate.", "A shell's centre is the mean energy of the middle 80% of its filled states, over all its element's atoms, and its marks are the means around their 10% and 90% points. Its count includes its share of the bonds, so a formally empty shell has one too.", "Energies are from the valence-band top, and states are counted down to −17 eV. A shell may have gaps between its marks, so its centre is a mean and needn't be a level. Weight in a distant band can pull a mark far out, and the centre too.", "The shares of the highest filled and the lowest empty state are means over any states that are degenerate with them. Those within 0.3 eV can differ, since a flatter band nearby can outweigh that state.", "The rest of the states lies in shells that aren't named, such as most elements' outer s, or in no orbital, as between the atoms. Most metals' empty p shells aren't projected on, so their neighbours' counts and shares take in part of that weight.", "These states are calculated without spin–orbit coupling, which would split Br 4p, Se 4p and Ta 5d."], "caution": "The crystal's structure or ground state is in some doubt; see the notes after the results.", "values": {"filled_shells": {"Ta 5d": {"electrons_per_atom": 3.7, "centre_eV": -2.72, "lower_mark_eV": -7.2, "upper_mark_eV": -0.1}, "Se 4p": {"electrons_per_atom": 4.3, "centre_eV": -3.01, "lower_mark_eV": -5.2, "upper_mark_eV": -1.3}, "Br 4p": {"electrons_per_atom": 5.3, "centre_eV": -3.64, "lower_mark_eV": -5.5, "upper_mark_eV": -2.0}, "Cl 3p": {"electrons_per_atom": 5.2, "centre_eV": -5.12, "lower_mark_eV": -6.4, "upper_mark_eV": -3.3}}, "shares_within_0.3_eV_of_the_valence_band_top_percent": {"Ta 5d": 81, "Br 4p": 7, "Se 4p": 5, "Cl 3p": 3, "the rest": 3}, "shares_within_0.3_eV_of_the_conduction_band_bottom_percent": {"Ta 5d": 71, "Cl 3p": 17, "Br 4p": 6, "Se 4p": 2, "the rest": 4}, "shares_of_the_highest_filled_state_percent": {"Ta 5d": 79, "Br 4p": 10, "Se 4p": 5, "Cl 3p": 3, "the rest": 4}, "shares_of_the_lowest_empty_state_percent": {"Ta 5d": 72, "Cl 3p": 17, "Br 4p": 5, "Se 4p": 1, "the rest": 5}}, "structure": {"cell": {"a": 7.012, "c": 6.322}, "sites": [["Ta", "3d", 0.1346, 0.8654, 0], ["Se", "1a", 0, 0, 0.3021], ["Br", "1b", "1/3", "2/3", 0.7701], ["Br", "3d", 0.502, 0.498, 0.225], ["Cl", "3d", 0.8349, 0.1651, 0.754]], "relaxed_in": "r²SCAN+rVV10", "starting_structure": "a calculated one, made by putting other elements into a structure from the Materials Project or the Crystallography Open Database and relaxing it with the learned potential PET-OMat"}, "ground_state": {"method": "r²SCAN+rVV10", "program": "our DFT code", "energy_above_hull_meV_per_atom": 0, "magnetic_order": "none"}, "notes_on_the_results": {"notes": ["The remaining notes are on the crystal's structure and ground state.", "At its size, the gap in r²SCAN+rVV10 is typically 20 to 40% too narrow, by our tests, and can be under half the real one."]}, "run_times": {"this_property": ["Our DFT code, r²SCAN+rVV10 single point with density of states (11 atoms, 4×4×4 k-mesh, 9×9×9 k-mesh for the density of states): 36 s on 16 vCPUs (Intel Xeon)."]}}